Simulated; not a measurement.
{"material": "amorphous SiO₂/largely crystalline HfO₂ with an oxide layer of Ac", "family": "dipole layers between amorphous silica and largely crystalline hafnia", "design": {"dopant": "Ac", "codopant": null, "share": 50}, "added_cations_1e14_per_cm2": {"Ac": 7.26}, "method": "Learned potentials made this structure. NEP89 quenched the two films, and PET-MAD relaxed them, and then, with every mass set to 25 u, melted the middle of the stack at 5000 K, held it at 3200 K for 4.5 ps, cooled it to 1400 K in 9 ps and then to 100 K, and relaxed it. r²SCAN at 500 eV (PAW, Γ point, dipole correction) then relaxed it for up to 12 steps, towards 0.12 eV/Å. Atoms tagged 0 stayed where the potentials put them, and those tagged 2 moved as one body. The undoped stacks' and crystalline oxides' values were calculated beforehand in the DFT code, with the same PAW files. A threshold shift is the vacuum step of a blank, which is the same stack with a layer of HfO₂, less this stack's.", "check_against_measurements": "This method missed its check: for six elements, differences between mean shifts were 0.32 V off, where 0.25 was allowed and predicting no change gives 0.44. That supports a large change's direction, and not its size. The other quantities are unchecked. No measured shift was compared for Ac.", "limits": "There is no silicon channel, gate metal or fixed charge, and the layer was put at the interface by hand. The potentials have no explicit long-range electrostatics. PET-MAD's energies favour large dipoles more than r²SCAN's do, so it probably exaggerates differences between layers. The slab's free faces can set its gap. The melt's height is fixed by an assumed volume for each oxide, which the added thickness mostly repeats.", "note": "This is one small glass. Its step scatters from glass to glass by 0.6 to 1.2 V, depending on the layer, so only the mean of many is a prediction. A state's shares are as the DFT code divides it among the atoms, and another division would give other shares.", "zero_of_the_shifts": "The blank only adds HfO₂ to HfO₂, which should shift nothing, yet its vacuum step lies 0.26 ± 0.05 V from that of the stack with no layer, for an unknown cause. So the zero of these shifts is unsure by about that much, and those from the blank were mostly more negative than the measured ones.", "threshold_shift_of_all_cells_V": {"mean": -0.705, "standard_error": 0.076, "cells": 128, "mean_from_the_stack_with_no_layer": -0.44}, "r2SCAN": {"vacuum_step_hafnia_less_silica_eV": -0.459, "slab_gap_eV": 3.959, "highest_filled_state_shares": {"O": 0.95, "Si": 0.0, "Hf": 0.05, "Ac": 0.0}, "lowest_empty_state_shares": {"O": 0.43, "Si": 0.0, "Hf": 0.53, "Ac": 0.04}, "threshold_shift_V": -1.066, "largest_force_left_eV_per_angstrom": 0.082, "dopants": {"Ac": {"effective_coordination_number": 5.93, "oxygen_bond_angstrom": 2.562, "share_of_its_oxygens_on_Si": 0.34, "share_of_its_oxygens_on_Hf": 0.78}}, "Si_O_Si_bridges": 43, "oxygens_on_one_Si": 10, "O_O_bonds": 0}, "structure_from_the_learned_potentials": {"cell_angstrom": [10.5, 10.5, 30.0], "elements": "O Si Si O O O Si O O O O Si O Si Si O Si Si O O O Si Si O O O O O O O O O Si O O O Si Si O O O Si O O O O Si O Si O Si O O O O Si O O Si Si O O Si Si O O Si O Si O O O Hf O O Hf O O Hf O O O Hf Hf Hf O O Hf O O Hf O O Hf O O O Hf O O O O O O Hf Hf O O O O O O O O O O O Hf Hf O O O O O O Hf Hf O O Hf O O Hf Hf Hf O O O O Hf O Hf Hf Hf Ac O O Ac Ac Ac Ac O O O O O O Ac O Ac Ac O O O", "tags": "11011110011110101111101110110111100101000000001100000110011111001001000012212211222112212211122211111112211121121222122111212212221122222111122111111111111111111111", "positions_angstrom": [[1.804, 2.504, 9.254], [1.721, 8.126, 9.516], [0.545, 3.571, 8.932], [9.061, 0.61, 13.139], [0.086, 4.275, 10.281], [0.26, 2.49, 12.842], [4.048, 4.062, 12.518], [4.433, 6.752, 5.345], [5.133, 9.379, 5.841], [0.86, 10.323, 12.433], [4.839, 5.471, 9.568], [6.867, 4.502, 11.685], [5.618, 3.639, 12.316], [8.955, 9.348, 6.982], [5.051, 9.612, 12.371], [5.259, 4.156, 5.401], [9.327, 7.73, 10.744], [6.292, 10.145, 15.191], [0.406, 7.787, 10.384], [3.172, 3.689, 11.198], [8.12, 4.39, 12.737], [8.358, 6.497, 8.235], [2.33, 10.239, 11.712], [9.442, 10.295, 18.329], [2.578, 1.251, 11.316], [4.256, 7.725, 7.782], [8.74, 6.584, 9.785], [8.654, 9.195, 10.501], [6.817, 6.023, 8.159], [3.91, 5.689, 12.63], [6.914, 4.45, 16.049], [5.36, 10.225, 10.894], [5.664, 0.68, 9.559], [9.848, 2.943, 7.958], [9.446, 10.3, 8.196], [4.552, 1.896, 9.742], [4.066, 5.213, 5.779], [3.054, 2.358, 10.253], [5.896, 3.523, 7.811], [5.955, 1.586, 5.886], [10.474, 4.151, 5.668], [6.244, 3.152, 6.265], [1.408, 8.662, 8.019], [2.59, 8.597, 5.778], [10.284, 9.016, 6.056], [8.441, 7.936, 7.555], [5.286, 6.55, 12.783], [9.813, 1.046, 10.591], [6.064, 0.06, 6.499], [7.864, 3.404, 6.079], [1.165, 8.214, 6.486], [2.559, 4.74, 5.331], [1.379, 4.453, 7.835], [7.309, 0.847, 9.647], [3.512, 10.026, 12.84], [1.242, 4.994, 6.283], [0.971, 6.608, 6.314], [2.581, 6.75, 9.462], [10.248, 1.103, 12.175], [8.792, 0.132, 9.684], [4.97, 8.028, 12.306], [7.03, 4.127, 10.114], [9.262, 3.897, 6.743], [3.867, 6.323, 8.572], [5.877, 6.206, 14.252], [5.434, 0.229, 7.999], [4.122, 8.143, 6.184], [9.195, 7.187, 12.254], [6.134, 4.733, 8.873], [9.126, 5.378, 7.385], [7.634, 10.082, 6.342], [3.843, 5.244, 7.378], [7.18, 3.948, 18.034], [5.518, 7.599, 22.852], [5.516, 10.322, 22.658], [0.761, 10.331, 17.533], [9.017, 7.598, 22.85], [7.269, 5.112, 24.613], [3.886, 2.18, 18.739], [7.525, 3.888, 20.098], [9.02, 10.322, 22.659], [0.267, 2.672, 24.663], [9.017, 3.819, 24.24], [9.006, 5.345, 20.508], [7.829, 5.49, 14.662], [3.766, 5.113, 24.613], [9.015, 2.348, 22.85], [5.53, 5.098, 20.501], [3.766, 7.921, 24.665], [7.267, 2.671, 24.669], [1.828, 7.757, 15.559], [1.012, 7.532, 13.844], [0.528, 1.268, 16.057], [9.019, 9.068, 24.242], [0.268, 7.92, 24.665], [0.268, 10.363, 24.616], [3.821, 7.768, 15.548], [2.122, 0.047, 20.522], [8.922, 5.822, 18.529], [1.48, 9.043, 19.206], [1.95, 5.752, 18.994], [3.991, 7.622, 18.152], [3.218, 3.055, 17.033], [0.266, 5.113, 24.613], [2.018, 3.818, 24.24], [4.353, 9.267, 17.037], [3.818, 6.226, 20.955], [4.533, 0.159, 18.561], [7.267, 10.361, 24.616], [3.667, 9.035, 20.731], [3.792, 1.166, 20.869], [9.019, 5.072, 22.656], [8.88, 2.956, 17.585], [2.018, 10.321, 22.658], [5.518, 5.073, 22.657], [5.518, 2.348, 22.853], [6.621, 9.018, 19.392], [5.518, 3.819, 24.24], [7.267, 6.484, 23.14], [7.779, 0.142, 15.484], [8.385, 7.166, 15.417], [7.2, 6.269, 20.984], [2.018, 2.347, 22.851], [2.499, 9.815, 16.405], [3.767, 2.672, 24.666], [3.767, 1.232, 23.141], [5.486, 10.185, 20.461], [7.268, 7.92, 24.667], [2.016, 5.072, 22.657], [2.018, 9.068, 24.241], [0.447, 1.009, 21.052], [6.116, 9.962, 13.554], [0.266, 6.483, 23.139], [5.518, 9.069, 24.242], [0.266, 1.232, 23.14], [2.017, 7.599, 22.849], [3.767, 10.362, 24.617], [0.333, 6.205, 21.038], [1.916, 5.895, 16.178], [1.826, 4.647, 20.62], [9.655, 4.58, 14.949], [7.266, 1.233, 23.142], [3.767, 6.484, 23.139], [2.82, 7.555, 19.672], [4.34, 5.516, 16.376], [5.772, 5.441, 18.554], [0.142, 8.669, 16.404], [0.229, 4.954, 12.453], [0.32, 4.61, 17.413], [9.487, 8.824, 14.028], [8.961, 1.564, 19.92], [6.189, 8.847, 16.221], [4.954, 0.439, 15.674], [3.466, 3.478, 13.888], [0.08, 3.839, 19.993], [5.792, 2.622, 18.258], [6.958, 0.987, 20.964], [9.026, 2.158, 15.084], [3.701, 3.768, 20.066], [8.142, 8.283, 17.81], [2.834, 1.58, 15.121], [6.433, 6.062, 11.749], [1.94, 1.161, 18.73], [2.465, 9.245, 10.454]]}, "structure_after_r2SCAN": {"cell_angstrom": [10.5, 10.5, 30.0], "elements": "O Si Si O O O Si O O O O Si O Si Si O Si Si O O O Si Si O O O O O O O O O Si O O O Si Si O O O Si O O O O Si O Si O Si O O O O Si O O Si Si O O Si Si O O Si O Si O O O Hf O O Hf O O Hf O O O Hf Hf Hf O O Hf O O Hf O O Hf O O O Hf O O O O O O Hf Hf O O O O O O O O O O O Hf Hf O O O O O O Hf Hf O O Hf O O Hf Hf Hf O O O O Hf O Hf Hf Hf Ac O O Ac Ac Ac Ac O O O O O O Ac O Ac Ac O O O", "tags": "11011110011110101111101110110111100101000000001100000110011111001001000012212211222112212211122211111112211121121222122111212212221122222111122111111111111111111111", "positions_angstrom": [[1.789, 2.458, 9.208], [1.69, 8.102, 9.51], [0.545, 3.571, 8.932], [9.034, 0.818, 12.823], [0.131, 4.329, 10.251], [0.465, 2.573, 12.69], [4.025, 4.147, 12.353], [4.433, 6.752, 5.345], [5.133, 9.379, 5.841], [0.9, 10.45, 12.323], [4.844, 5.476, 9.56], [6.891, 4.381, 11.596], [5.556, 3.61, 12.186], [8.955, 9.348, 6.982], [5.058, 9.57, 12.168], [5.259, 4.156, 5.401], [9.305, 7.717, 10.762], [6.25, 10.224, 14.903], [0.394, 7.723, 10.391], [3.126, 3.732, 11.064], [8.109, 4.171, 12.614], [8.358, 6.497, 8.235], [2.36, 10.245, 11.619], [9.324, 10.324, 17.903], [2.757, 1.248, 11.266], [4.256, 7.725, 7.782], [8.71, 6.609, 9.776], [8.728, 9.241, 10.54], [6.817, 6.023, 8.159], [3.948, 5.778, 12.339], [7.036, 4.561, 15.535], [5.317, 10.329, 10.77], [5.695, 0.777, 9.506], [9.848, 2.943, 7.958], [9.446, 10.3, 8.196], [4.59, 2.006, 9.629], [4.066, 5.213, 5.779], [3.076, 2.375, 10.164], [5.896, 3.523, 7.811], [5.955, 1.586, 5.886], [10.474, 4.151, 5.668], [6.244, 3.152, 6.265], [1.408, 8.662, 8.019], [2.59, 8.597, 5.778], [10.284, 9.016, 6.056], [8.441, 7.936, 7.555], [5.339, 6.607, 12.504], [9.925, 1.132, 10.417], [6.064, 0.06, 6.499], [7.864, 3.404, 6.079], [1.165, 8.214, 6.486], [2.559, 4.74, 5.331], [1.379, 4.453, 7.835], [7.347, 0.887, 9.612], [3.529, 9.904, 12.712], [1.242, 4.994, 6.283], [0.971, 6.608, 6.314], [2.574, 6.74, 9.45], [10.333, 1.262, 12.008], [8.83, 0.17, 9.677], [5.075, 8.02, 11.826], [7.044, 4.03, 10.026], [9.262, 3.897, 6.743], [3.867, 6.323, 8.572], [5.882, 6.394, 13.997], [5.434, 0.229, 7.999], [4.122, 8.143, 6.184], [9.1, 7.15, 12.258], [6.134, 4.733, 8.873], [9.126, 5.378, 7.385], [7.634, 10.082, 6.342], [3.843, 5.244, 7.378], [7.141, 4.133, 17.538], [5.349, 7.598, 22.366], [5.348, 10.322, 22.173], [0.626, 10.411, 17.088], [8.848, 7.598, 22.365], [7.1, 5.112, 24.127], [3.74, 2.281, 18.26], [7.332, 3.912, 19.632], [8.851, 10.321, 22.173], [0.098, 2.671, 24.177], [8.848, 3.819, 23.754], [8.881, 5.319, 20.028], [7.92, 5.753, 14.228], [3.597, 5.112, 24.128], [8.846, 2.347, 22.365], [5.411, 5.15, 19.989], [3.598, 7.92, 24.18], [7.098, 2.67, 24.183], [1.83, 7.85, 15.168], [1.068, 7.686, 13.426], [0.372, 1.346, 15.644], [8.85, 9.068, 23.756], [0.099, 7.92, 24.179], [0.099, 10.363, 24.13], [3.812, 7.874, 15.114], [1.949, 0.096, 20.046], [8.732, 5.742, 18.06], [1.285, 9.084, 18.779], [1.785, 5.781, 18.516], [3.715, 7.686, 17.672], [2.864, 3.15, 16.649], [0.097, 5.113, 24.128], [1.849, 3.818, 23.754], [4.286, 9.331, 16.663], [3.638, 6.254, 20.482], [4.446, 0.313, 18.108], [7.098, 10.361, 24.13], [3.491, 9.08, 20.248], [3.624, 1.208, 20.421], [8.85, 5.072, 22.17], [8.741, 2.979, 17.173], [1.849, 10.321, 22.173], [5.349, 5.072, 22.172], [5.349, 2.347, 22.367], [6.281, 8.969, 18.9], [5.349, 3.819, 23.754], [7.098, 6.483, 22.654], [7.717, 0.289, 15.144], [8.309, 7.382, 15.148], [7.079, 6.29, 20.521], [1.849, 2.347, 22.365], [2.436, 9.912, 16.014], [3.598, 2.671, 24.18], [3.598, 1.232, 22.656], [5.294, 10.219, 19.99], [7.099, 7.92, 24.182], [1.848, 5.072, 22.171], [1.849, 9.068, 23.755], [0.278, 1.034, 20.595], [6.179, 9.853, 13.289], [0.098, 6.482, 22.653], [5.349, 9.069, 23.756], [0.097, 1.232, 22.655], [1.848, 7.599, 22.363], [3.598, 10.362, 24.131], [0.17, 6.249, 20.555], [1.865, 5.944, 15.643], [1.7, 4.686, 20.147], [9.744, 4.836, 14.582], [7.098, 1.233, 22.656], [3.598, 6.483, 22.654], [2.606, 7.598, 19.22], [4.274, 5.548, 15.93], [5.704, 5.628, 18.09], [0.122, 8.735, 15.986], [0.586, 5.168, 12.432], [0.406, 4.464, 16.906], [9.425, 9.081, 13.828], [8.802, 1.631, 19.436], [6.15, 8.96, 15.945], [4.876, 0.514, 15.242], [3.375, 3.723, 13.747], [-0.046, 3.852, 19.567], [5.55, 2.938, 17.655], [6.79, 0.993, 20.486], [8.766, 2.409, 14.678], [3.556, 3.82, 19.607], [8.043, 8.259, 17.518], [2.632, 1.593, 14.651], [6.552, 5.973, 11.624], [1.797, 1.208, 18.294], [2.429, 9.273, 10.351]]}, "run_times": ["melt and quench of 2 cells with the learned potential PET-MAD, 64 runs (164 atoms): 2,915 to 5,634 s each on 4 vCPUs (AMD EPYC, Intel Xeon).", "r²SCAN relaxation, 128 runs (164 atoms): 361 to 2,056 s each on 16 vCPUs (AMD EPYC, Intel Xeon).", "HSE06 single point, 4 runs (164 atoms): 862 to 1,192 s each on 16 vCPUs (AMD EPYC)."]}